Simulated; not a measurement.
{"formula": "GaGeSb", "space_group": "P-3m1", "property": "surface energy and work function", "of": {"face": "(0 1 -1 1)", "termination": "GaGeSb, with GaGeSb at 0.85 Å beneath it as cut"}, "method": {"name": "r²SCAN+rVV10 on a slab", "program": "dft", "known_error": "In our r²SCAN tests, work functions were 0.2 eV too low on average and up to 0.7 (37 faces of 16 crystals), and five elements' mean surface energies within 21% of measurement; compounds' are untested."}, "notes": ["The surface stress is rough: in our test on one face of a metal, it went from 0.8 to 1.9 N/m with the mesh and the thickness.", "The cut breaks 4.3 Ga–Sb (2.62 Å) and 2.2 Ge–Ge (2.54 Å) bonds per nm², for the two new faces together.", "The slab is bare and stoichiometric. A learned potential (PET-OMat) chose its cut and starting positions, from which r²SCAN+rVV10 relaxed it. A reconstruction may have been missed, and no other thickness was tried.", "The values leave out spin–orbit coupling."], "structure": {"cell": {"a": 4.217, "c": 10.378}, "sites": [["Ga", "2c", 0, 0, 0.1177], ["Ge", "2d", "1/3", "2/3", 0.465], ["Sb", "2d", "1/3", "2/3", 0.2107]], "relaxed_in": "r²SCAN+rVV10", "starting_structure": "a calculated one from the Alexandria database", "slab": {"atoms": 30, "thickness_A": 17.2, "surface_cell": {"a": 4.22, "b": 11.2, "gamma": 100.9}}}, "values": {"surface_energy_J_per_m2": 0.79, "work_function_eV": 4.96, "tensile_surface_stress_averaged_over_directions_N_per_m": 0.7, "outer_atoms_move_out_from_slab_middle_A": {"Ga": -0.47, "Sb": 0.38, "Ge": 0.02}}, "ground_state": {"method": "r²SCAN+rVV10", "program": "dft", "energy_above_hull_meV_per_atom": 83, "magnetic_order": "none"}, "run_times": {"this_property": ["The learned potential PET-OMat, first guess at the structure, which DFT may not use (6 atoms): 11 s on 4 vCPUs (AMD EPYC).", "The learned potential PET-OMat, screening and relaxations of candidate slabs, 3 runs (at most 112 atoms): from 36 s (1 face) to 4.1 min (14 faces) on 16 vCPUs (AMD EPYC), summing to 5.5 min.", "r²SCAN+rVV10 relaxation in a fixed cell, 4 runs (cell with vacuum): from 48 s (24 atoms, 36 k-points, 7 steps) to 5.5 min (48 atoms, 20 k-points, 13 steps) on 16 vCPUs (AMD EPYC), summing to 8.3 min.", "r²SCAN+rVV10 single point, 8 runs: from 20 s (6 atoms, 1,235 k-points) to 3.0 min (48 atoms, 42 k-points, cell with vacuum) on 16 vCPUs (AMD EPYC), summing to 7.2 min.", "Together these used 5.6 vCPU-hours.", "These runs were for 4 cuts of its faces together."]}}